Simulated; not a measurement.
{"formula": "CoRh2Ir8", "space_group": "C2/m", "property": "electric field gradients and quadrupole couplings", "method": {"name": "r²SCAN", "program": "dft", "known_error": "These runs use the DFT code's usual PAW data, as the ground state did."}, "notes": ["The gradients are for atoms at rest. Vzz is the tensor's principal value of largest size. A coupling is the size of eQVzz/h, for the isotope's tabulated quadrupole moment Q (Stone, IAEA, INDC(NDS)-0833, 2021). A site's number counts its element's sites in the structure's order.", "Spin–orbit coupling is left out, which can move the gradients at and beside Ir. In our tests it moved some heavy elements' by next to nothing, and Bi's in Bi₂Se₃ by over half.", "The gradients are those of the magnetic state, whose order, uneven filling of the orbitals or slight distortion can give a site a gradient or an asymmetry that the structure's symmetry forbids. Where it makes a site's atoms differ, the largest is given. An NQR line leaves out the hyperfine field of that order, which would split it.", "The remaining notes are on the crystal's structure and ground state.", "r²SCAN puts the magnetic metals Cr, Fe and Co too low in energy beside many of their compounds, so one that has been made can seem unstable, most of all where that element is among its competing phases.", "r²SCAN can give a metal moments that are too large, or that the real one lacks, and can choose the wrong order."], "caution": "Some of these results are doubtful; see the notes after them.", "structure": {"cell": {"a": 13.746, "b": 3.814, "c": 6.027, "beta": 105.22}, "sites": [["Co", "2a", 0, 0, 0], ["Rh", "4i", 0.2721, 0, 0.3611], ["Ir", "4i", 0.0902, 0, 0.4543], ["Ir", "4i", 0.1801, 0, 0.9068], ["Ir", "4i", 0.3648, 0, 0.8204], ["Ir", "4i", 0.4559, 0, 0.2693]], "relaxed_in": "r²SCAN", "starting_structure": "a calculated one from the Alexandria database"}, "values": {"sites": {"Co": {"Vzz_1e21_V_per_m2": -0.97, "asymmetry": 0.13, "isotope": "59Co", "quadrupole_coupling_size_MHz": 9.85, "highest_NQR_line_MHz": 2.11}, "Rh": {"Vzz_1e21_V_per_m2": -0.46, "asymmetry": 0.66}, "Ir1": {"Vzz_1e21_V_per_m2": 1.58, "asymmetry": 0.74, "Vzz_axis": "along its bonds to Co and Ir", "isotope": "191Ir", "quadrupole_coupling_size_MHz": 31.1, "highest_NQR_line_MHz": 16.9}, "Ir2": {"Vzz_1e21_V_per_m2": 2.66, "asymmetry": 0.93, "Vzz_axis": "along its bonds to Ir and Rh", "isotope": "191Ir", "quadrupole_coupling_size_MHz": 52.5, "highest_NQR_line_MHz": 29.8}, "Ir3": {"Vzz_1e21_V_per_m2": -4.48, "asymmetry": 0.45, "Vzz_axis": "at 49° to its shortest bond (to Ir)", "isotope": "191Ir", "quadrupole_coupling_size_MHz": 88.4, "highest_NQR_line_MHz": 45.7}, "Ir4": {"Vzz_1e21_V_per_m2": -4.49, "asymmetry": 0.33, "Vzz_axis": "at 46° to its shortest bond (to Ir)", "isotope": "191Ir", "quadrupole_coupling_size_MHz": 88.6, "highest_NQR_line_MHz": 45.1}}}, "ground_state": {"method": "r²SCAN", "program": "dft", "energy_above_hull_meV_per_atom": 14, "magnetic_order": "antiferromagnetic"}, "notes_on_the_results": {"notes": ["At Ir1, a coarser mesh of k-points changes the gradient by 5%.", "By Löwdin's projections in the DFT code, Ir2's d orbitals hold 7.87 electrons, and dxy + dx²−y² − (dxz + dyz)/2 − dz² is +0.05, with z along the axis of Vzz; Ir3's d orbitals hold 7.86 electrons, and dxy + dx²−y² − (dxz + dyz)/2 − dz² is +0.04, with z along the axis of Vzz; Ir4's d orbitals hold 7.88 electrons, and dxy + dx²−y² − (dxz + dyz)/2 − dz² is +0.03, with z along the axis of Vzz. These counts move charge from anions to cations, so they compare only between sites with like neighbours, and to about 0.03 electron. A positive imbalance makes Vzz more positive, but uneven p orbitals, which aren't counted, often outweigh it.", "The gradient at Ir1, Ir2, Ir3 and Ir4 is less sure than the known error says.", "At Co and Rh, a coarser mesh of k-points may change the gradient by up to a quarter, or by 0.04 × 10²¹ V/m² where it is small.", "Where the asymmetry is near 1, Vzz's sign and axis say little."]}, "run_times": {"this_property": ["r²SCAN single point with electric field gradients (22 atoms, 750 k-points, spin-polarised): 2.9 min on 16 vCPUs (Intel Xeon).", "r²SCAN single point with electric field gradients on a coarser k-mesh as a check (22 atoms, 320 k-points, spin-polarised): 2.8 min on 16 vCPUs (Intel Xeon).", "r²SCAN single point (22 atoms, 320 k-points, spin-polarised): 1.9 min on 16 vCPUs (AMD EPYC).", "Together these used 2.0 vCPU-hours."]}}